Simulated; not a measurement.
{"formula": "Lu4Hf3O12", "space_group": "P-1", "property": "point defect", "of": {"defect": "Zr on Lu's site", "site": ["Lu", "2i", 0.3882, 0.6986, 0.8662]}, "method": {"name": "HSE06 supercell at one k-point, with the atoms held where r²SCAN left them after a search in PBEsol, and corrected for its size", "program": "VASP 6.6.1, with our DFT code for the band gap and the permittivities, and pydefect 0.10.1 for the correction"}, "notes": ["Where Zr has a partly filled d or f shell, its levels are less sure, since its structures and spins come from semilocal functionals, and a hybrid too can misplace such a shell.", "Only the nearest neighbours are listed, so longer bonds may be left out.", "The remaining notes are on the crystal's structure and ground state.", "The gap in r²SCAN is typically 20 to 30% too narrow, by our tests.", "With spin–orbit coupling a gap in r²SCAN is usually too narrow, so it needn't be nearer the real one than the gap without."], "caution": "Some of these results are doubtful; see the notes after them.", "structure": {"cell": {"a": 6.237, "b": 6.259, "c": 6.438, "alpha": 99.86, "beta": 98.75, "gamma": 99.48}, "sites": [["Lu", "2i", 0.3063, 0.1349, 0.6112], ["Lu", "2i", 0.3882, 0.6986, 0.8662], ["Hf", "1a", 0, 0, 0], ["Hf", "2i", 0.1509, 0.6039, 0.3291], ["O", "2i", 0.0284, 0.6771, 0.8864], ["O", "2i", 0.0822, 0.9185, 0.3075], ["O", "2i", 0.1721, 0.4267, 0.5736], ["O", "2i", 0.3157, 0.0699, 0.941], ["O", "2i", 0.4142, 0.5812, 0.1787], ["O", "2i", 0.4149, 0.8116, 0.5681]], "relaxed_in": "r²SCAN", "starting_structure": "a guess, made by putting other elements into another crystal's structure, and relaxing or resizing it with learned potentials"}, "values": {"host_band_gap_eV": 6.2, "stable_charges": [1, -1, -3], "further_charges_may_be_stable": true, "transition_levels": [{"charges": "+1/-1", "above_valence_band_eV": 5.34, "below_conduction_band_eV": 0.85}, {"charges": "-1/-3", "above_valence_band_eV": 5.65, "below_conduction_band_eV": 0.55}]}, "ground_state": {"method": "r²SCAN", "program": "our DFT code", "energy_above_hull_meV_per_atom": 0, "magnetic_order": "none"}, "notes_on_the_results": {"notes": ["Charges from +1 to −3 were calculated, in a supercell of 76 atoms whose images lie 9.5 Å apart. There, at one mean-value k-point, away from Γ, VASP relaxed 22 defect structures with PBEsol, and then, with r²SCAN, the best at each charge that the defect held. A relaxation stops, often at its first step in the second functional, once it is predicted to gain under 4 meV more in the first or 8 meV in the second, and that gain is counted. One that runs out of steps may have up to 50 meV left. The size correction (after Kumagai and Oba) uses a static permittivity of 16.2 to 19.9 by axis. Of two sites it is on the one that is lowest at a charge of +1, by 0.05 eV in PBEsol. Its other charges were started only there, and on another site its levels may differ.", "VASP then ran HSE06 on five of the defect's structures and on the perfect cell, with the atoms held. Those are the states that were stable in r²SCAN or might become so, with any other spin that lay lowest in PBEsol but that neither of the two could hold, and the hybrid hasn't tested any other charge. The valence-band top is the perfect cell's highest level, moved by r²SCAN's step from its k-point to the true top, and the gap of 6.2 eV is HSE06's by our DFT code. These values leave out spin–orbit coupling, which narrows the ground state's gap by 0.15 eV.", "As the Fermi level rises through the gap, the defect's charge goes from +1 to −1, then −3. (+1/−1) lies 5.34 eV above the valence-band top and 0.85 eV below the conduction-band bottom. It takes more than one electron at once, but there the charge 0 lies 0.06 eV higher, so near that a negative U isn't shown. (−1/−3) lies 5.65 eV above the valence-band top and 0.55 eV below the conduction-band bottom. It takes more than one electron at once, but there the charge −2 lies 0.02 eV higher, so near that a negative U isn't shown.", "Counting from the valence-band top, the study from r²SCAN's energies, in the same gap, has (+1/−1) at 5.24 eV; (−1/−3) at 5.55 eV.", "At a charge of +1, it has 7 O at 2.09 to 2.30 Å, where Lu had 7 O at 2.18 to 2.42 Å. At a charge of −1, it has 5 O at 2.07 to 2.36 Å, where Lu had 7 O at 2.18 to 2.42 Å (of which 2 O are now 2.64 to 2.78 Å away), and lies 0.4 Å off the site. At a charge of −3, it has 6 O at 2.06 to 2.42 Å, where Lu had 7 O at 2.18 to 2.42 Å (of which 1 O is now 2.67 Å away), and lies 0.3 Å off the site.", "In the study in r²SCAN, the last electron at a charge of −3 is bound hardly more deeply, if at all, than one that traps itself in the perfect crystal, which gains 0.60 eV with its self-interaction avoided. So it may belong or pass to the host, and that charge may not be stable. HSE06 often makes so wide a gap too narrow, by a few tenths of an eV or, in the widest, by over 2 eV, so levels may lie further from one edge or both than is given, and one just inside the true gap may be missed."], "on_the_method": {"known_error": "Twenty donors' levels were 0.13 eV from measured ones on average, but the eight deeper than 0.1 eV were 0.3 off and the worst 1.2."}}, "run_times": {"this_property": ["Our DFT code, r²SCAN single point (19 atoms, 48 k-points): 23 s on 4 vCPUs (AMD EPYC).", "Our DFT code, HSE06 single point with band energies (19 atoms, 3×3×3 k-mesh, bands at 6 k-points): 2.7 min on 16 vCPUs (AMD EPYC).", "Our DFT code, r²SCAN single point with band energies (19 atoms, 100 k-points, bands at 4 k-points): 15 s on 16 vCPUs (AMD EPYC).", "Our DFT code, r²SCAN DFPT Γ-point phonons, permittivity and Born charges with their ground state (19 atoms, 48 k-points, further k-points of its own for the field's response): 81 s on 16 vCPUs (AMD EPYC).", "pydefect, finite-size charge corrections, 28 runs: 2 to 3 s each on 4 vCPUs, summing to 59 s.", "Its runs, timed or not, include those on the perfect crystal, and the semilocal search for the defect's structures."]}}